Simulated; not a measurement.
{"formula": "RbLiNbCl6", "space_group": "P-31c", "property": "refractive index and optical absorption", "method": {"name": "r²SCAN+rVV10 by independent particles, moved to HSE06's gap, without excitons, local fields, phonons or spin–orbit coupling", "program": "dft", "known_error": "We have no test on magnets, and in our tests on 54 other crystals with direct gaps over 1.2 eV, it missed the refractive index measured below the gap by 3% on average."}, "notes": ["The onsets share the error of HSE06's gap. In our one test on a magnet of a 4d or 5d metal HSE06's gap was about 2 eV wider than the measured one, and in 44 magnetic insulators of 3d metals it missed by 0.7 eV on average.", "The remaining notes are on the crystal's structure and ground state.", "Without a U, the gap in r²SCAN+rVV10 of a compound with moments on an open d shell can be several times too narrow.", "r²SCAN+rVV10 can choose the wrong magnetic order, or give one to a crystal that really has none."], "caution": "Some of these results are doubtful; see the notes after them.", "structure": {"cell": {"a": 6.471, "c": 14.218}, "sites": [["Rb", "2b", 0, 0, 0], ["Li", "2c", "1/3", "2/3", 0.25], ["Nb", "2d", "2/3", "1/3", 0.25], ["Cl", "12i", 0.0115, 0.3781, 0.6519]], "relaxed_in": "r²SCAN+rVV10", "starting_structure": "a calculated one from the Alexandria database"}, "values": {"refractive_index_at_long_wavelengths": 1.77, "electronic_permittivity": 3.15, "refractive_index_at_589_nm": 1.71, "refractive_index_at_589_nm_by_polarisation": {"across c": 1.7, "along c": 1.75}, "birefringence_at_long_wavelengths": 0.009, "birefringence_at_589_nm": 0.054, "abbe_number": null, "onset_of_direct_absorption_at_1_per_μm_eV": 1.7, "onset_above_band_gap_eV": 0.01, "onset_of_direct_absorption_at_10_per_μm_eV": 4.41, "direct_absorption_at_589_nm_per_μm": 0, "efficiency_of_an_ideal_solar_cell_0.5_μm_thick_by_direct_absorption_percent": 8.7}, "ground_state": {"method": "r²SCAN+rVV10", "program": "dft", "energy_above_hull_meV_per_atom": 54, "magnetic_order": "ferromagnetic", "kind_of_order_is_decided_in_this_method": false}, "notes_on_the_results": {"notes": ["Every transition is moved up by 1.18 eV, which makes the least direct gap 1.70 eV, as in HSE06. That is also its band gap, to within 0.02 eV.", "The transition across r²SCAN+rVV10's least direct gap, at M, is forbidden or nearly so: its Kane energy 2|p|²/m is under 0.01 eV. No transition at that point up to 3.0 eV higher has a mean Kane energy of 1 eV.", "The polarisations' onsets lie close together: their spread, from where one reaches 1 per μm to where all do, is 0.02 eV.", "Up to 9 eV, the mean ε₂, smoothed by 0.1 eV, has 5 peaks, of which the lowest in energy and the most prominent are 0.88 at 1.8 eV, 3.5 at 5.0 eV, 3.4 at 7.6 eV and 3.4 at 8.7 eV.", "The mean index rises by 0.2462 from 656 to 486 nm, for an Abbe number of 2.9, which doesn't count, since the crystal absorbs at or near those wavelengths.", "Sunlight (AM1.5G) offers 22.7 mA/cm² above the band gap of 1.69 eV, of which a film 500 nm thick on a mirror, with no reflection at its front, absorbs 6.9. With only the radiative loss of a perfect absorber with that gap, a film's efficiency would be 8.7%. That is as uncertain as the absorption near the edge.", "The shift exceeds the gap that it corrects, so the strength of the absorption near the edge is uncertain. Where that absorption is strong, the index is uncertain too, even at long wavelengths. In a magnet one shift for all transitions is crude, and those within an ion's own shell, which colour many such crystals, are missing.", "The remaining notes are on the crystal's structure and ground state.", "The magnetic order is undecided, since the lowest states are too close to rank with confidence."]}, "run_times": {"this_property": ["HSE06 single point with band energies (18 atoms, 32 k-points, bands at 1 k-point, spin-polarised): 58 s on 16 vCPUs (Intel Xeon).", "r²SCAN+rVV10 single point with independent-particle optics (18 atoms, 108 k-points, 169 bands, k·p interpolation between the k-points, spin-polarised): 62 s on 16 vCPUs (Intel Xeon).", "r²SCAN+rVV10 single point with independent-particle optics (18 atoms, 108 k-points, 1 k-point for the optics, 39 empty bands, spin-polarised): 30 s on 16 vCPUs (AMD EPYC).", "Together these used 40 vCPU-minutes."]}}